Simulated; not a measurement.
{"formula": "Sc2AgSn4", "space_group": "I4/mmm", "property": "electric field gradients and quadrupole couplings", "method": {"name": "r²SCAN", "program": "dft", "known_error": "In our tests on 74 crystals, 83 quadrupole couplings of various elements lay typically 10% from the measured ones, and within 25% four times in five, though small ones can be far off."}, "notes": ["The gradients are for atoms at rest. Vzz is the tensor's principal value of largest size. A coupling is the size of eQVzz/h, for the isotope's tabulated quadrupole moment Q (Stone, IAEA, INDC(NDS)-0833, 2021).", "Spin–orbit coupling is left out, which can move the gradients at and beside Sn. In our tests it moved some heavy elements' by next to nothing, and Bi's in Bi₂Se₃ by over half.", "The remaining notes are on the crystal's structure and ground state.", "r²SCAN puts grey tin, the reference for Sn, about 0.1 eV per atom too far below white tin, the metal (against the real difference in Mehl et al., arXiv:2010.07168). So a metal's formation energy can be about 0.1 eV too high for each Sn atom, as our fit to measured intermetallics also finds, with a wide scatter. That changes its energy above the hull only where elemental Sn is a competing phase."], "caution": "Some of these results are doubtful; see the notes after them.", "structure": {"cell": {"a": 6.256, "c": 8.556}, "sites": [["Sc", "4c", 0, 0.5, 0], ["Ag", "2a", 0, 0, 0], ["Sn", "8f", 0.25, 0.25, 0.25]], "relaxed_in": "r²SCAN", "starting_structure": "a calculated one from the Alexandria database"}, "values": {"sites": {"Sc": {"Vzz_1e21_V_per_m2": 1.37, "asymmetry": 0.34, "Vzz_axis": "at right angles to c", "isotope": "45Sc", "quadrupole_coupling_size_MHz": 7.28, "highest_NQR_line_MHz": 1.54}, "Ag": {"Vzz_1e21_V_per_m2": 2.09, "asymmetry": 0.0}, "Sn": {"Vzz_1e21_V_per_m2": 18.6, "asymmetry": 0.94}}}, "ground_state": {"method": "r²SCAN", "program": "dft", "energy_above_hull_meV_per_atom": 83, "magnetic_order": "none"}, "notes_on_the_results": {"notes": ["At Ag and Sn, a coarser mesh of k-points may change the gradient by up to a quarter, or by 0.04 × 10²¹ V/m² where it is small.", "Where the asymmetry is near 1, Vzz's sign and axis say little."]}, "run_times": {"this_property": ["r²SCAN single point with electric field gradients (7 atoms, 13×13×13 k-mesh): 6 s on 16 vCPUs (AMD EPYC).", "r²SCAN single point with electric field gradients (7 atoms, 1,152 k-points): 18 s on 4 vCPUs (AMD EPYC).", "Together these used 2.8 vCPU-minutes."]}}